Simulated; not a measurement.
{"formula": "FeIr4ZnGa2", "space_group": "P4/mmm", "property": "relaxed structure and formation energy", "method": {"name": "r²SCAN", "program": "our DFT code", "known_error": "On magnetic metals in our tests, it missed measured formation enthalpies by 0.08 eV per atom and volumes by 2% on average. Its competing phases and elements may have used any of our builds. Put on one zero, their energies agreed within 0.13 meV per atom in nine of ten, but about one magnetic run in fifty ended in another state."}, "notes": ["A learned potential took the relaxation's first steps, and DFT finished it. No distortion of lower symmetry was looked for, except any that an order of spins or orbitals brings, so the crystal may be unstable against one.", "The values with spin–orbit coupling rest on a further run, with no atom moved and the spins started along c. All the others leave it out. In our tests on six compounds, our DFT code and VASP differed by 0.01 eV per atom on average in the coupling's effect on the formation energy.", "The hull is built from a list of measured and predicted phases of these elements, in the same method. Most of those were relaxed by a learned potential and then loosely by DFT, which in a few left the potential's cell as it was.", "In our tests the cohesive energies of 22 transition metals missed by 0.4 eV per atom on average, and a compound carries its elements' errors in proportion.", "The states at the Fermi level are averaged over about 0.1 eV.", "A label such as Ga1 counts that element's sites, in the structure's order.", "Our list of phases has no other structure of this formula, so none was compared.", "r²SCAN puts the magnetic metals Cr, Fe and Co too low in energy beside many of their compounds, so one that has been made can seem unstable, most of all where that element is among its competing phases. In our tests, the formation energies of CoSb, Co₂P, Zr₂Co, HfCo₂, FeGe, FeSi and Cr₃Si lay about 0.1 to 0.2 eV per atom above measured ones, but those of Pt's alloys with Cr or Fe (CrPt₃, FePt, FePt₃ and Fe₃Pt) lay about as far below.", "r²SCAN can give a metal moments that are too large, or that the real one lacks, and can choose the wrong order."], "values": {"formation_energy_eV_per_atom": -0.394, "energy_above_hull_meV_per_atom": 0, "cohesive_energy_eV_per_atom": 5.43, "band_gap_eV": 0.0, "states_at_fermi_level_per_eV_per_atom": 0.16, "unenhanced_sommerfeld_coefficient_mJ_per_K2_per_mol_of_atoms": 0.39, "density_g_per_cm3": 15.68, "volume_Å3_per_atom": 13.63, "magnetic_order": "ferromagnetic", "kind_of_order_is_decided_in_this_method": true, "net_moment_μB_per_formula_unit": 4.43, "formation_energy_with_spin_orbit_eV_per_atom": -0.369, "band_gap_with_spin_orbit_eV": 0.0, "states_at_fermi_level_with_spin_orbit_per_eV_per_atom": 0.18, "dimensions_of_bonding": 3, "is_polar": false, "nearest_neighbours_Å": {"Fe–Ir": 2.6, "Ir–Ga": 2.6, "Ir–Zn": 2.61}, "neighbours": {"Fe": "8 Ir at 2.60 Å and 6 Ga at 3.01 Å", "Ir": "2 Fe at 2.60 Å, 4 Ga (2 at 2.60 and 2 at 2.61 Å), 2 Zn at 2.61 Å and 6 Ir (1 at 2.98, 4 at 3.01 and 1 at 3.03 Å)", "Zn": "8 Ir at 2.61 Å and 6 Ga at 3.01 Å", "Ga1": "8 Ir at 2.61 Å, 2 Fe at 3.01 Å and 4 Zn at 3.01 Å", "Ga2": "8 Ir at 2.60 Å, 2 Zn at 3.01 Å and 4 Fe at 3.01 Å"}, "lowest_mixture_of_other_formulas": [{"formula": "Ir2FeGa", "space_group": "Fm-3m", "share_of_atoms": 0.5, "formation_energy_eV_per_atom": -0.35, "structure_is_from": "the Materials Project"}, {"formula": "Ir2ZnGa", "space_group": "Fm-3m", "share_of_atoms": 0.5, "formation_energy_eV_per_atom": -0.406, "structure_is_from": "the Materials Project"}], "energy_above_that_mixture_meV_per_atom": -16}, "structure": {"cell": {"a": 4.259, "c": 6.011}, "sites": [["Fe", "1a", 0, 0, 0], ["Ir", "4i", 0, 0.5, 0.248], ["Zn", "1d", 0.5, 0.5, 0.5], ["Ga", "1b", 0, 0, 0.5], ["Ga", "1c", 0.5, 0.5, 0]], "relaxed_in": "r²SCAN", "before_relaxation": {"source": "a calculated one from the Open Quantum Materials Database", "space_group": "P4/mmm", "cell": {"a": 4.29, "c": 6.065}, "sites": [["Fe", "1a", 0, 0, 0], ["Ir", "4i", 0, 0.5, 0.2474], ["Zn", "1d", 0.5, 0.5, 0.5], ["Ga", "1b", 0, 0, 0.5], ["Ga", "1c", 0.5, 0.5, 0]]}}, "notes_on_the_results": {"notes": ["The formation energy is relative to ferromagnetic bcc Fe, fcc Ir, hcp Zn and α-Ga."]}, "run_times": {"relaxation_and_ground_state": ["The learned potential PET-OMat, first guess at the structure, which DFT may not use (8 atoms): 9 s on 4 vCPUs (AMD EPYC).", "Our DFT code, r²SCAN single point, 10 runs: from 7 s (8 atoms, 256 k-points, light settings) to 26 s (16 atoms, 128 k-points, spin-polarised, light settings) on 4 vCPUs (AMD EPYC), summing to 2.9 min.", "Our DFT code, r²SCAN single point, 3 runs (spin-polarised): from 14 s (32 atoms, 64 k-points, light settings) to 30 s (32 atoms, 256 k-points) on 16 vCPUs (AMD EPYC), summing to 62 s.", "Our DFT code, r²SCAN relaxation, 5 runs (spin-polarised): from 11 s (8 atoms, 360 k-points, 5 steps) to 30 s (32 atoms, 98 k-points, 4 steps) on 16 vCPUs (AMD EPYC), summing to 83 s.", "Our DFT code, r²SCAN single point with band energies (8 atoms, 1,024 k-points, bands at 207 k-points, spin-polarised): 21 s on 16 vCPUs (AMD EPYC).", "Our DFT code, r²SCAN single point with density of states (8 atoms, 245 k-points, 1,960-point k-mesh for the density of states, spin-polarised): 10 s on 16 vCPUs (AMD EPYC).", "Our DFT code, r²SCAN+SOC single point with density of states (8 atoms, 245 k-points, 1,960-point k-mesh for the density of states): 27 s on 16 vCPUs (AMD EPYC).", "Together these used 66 vCPU-minutes."]}}